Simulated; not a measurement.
{"formula": "Sb2Se", "space_group": "P2_1/m", "property": "orbital make-up of the electronic states", "method": {"name": "r²SCAN+rVV10, with Löwdin's projections of the states", "program": "our DFT code", "known_error": "In our tests on 61 crystals, our DFT code and VASP agreed within 0.05 eV on a centre and 1 point on a share nine times in ten, but another choice of orbitals often changes a share by 10 to 60% of itself, and typically moves a centre by 0.1 eV, or by 0.3 for an early metal's d and 0.7 for a metal's p."}, "notes": ["Our DFT code projects the states on free atoms' orbitals, made orthogonal by Löwdin's method, and our own script averages over energy, so counts and shares are approximate.", "A shell's centre is the mean energy of the middle 80% of its filled states, over all its element's atoms, and its marks are the means around their 10% and 90% points. Its count includes its share of the bonds, so a formally empty shell has one too.", "Energies are from the Fermi level, and states are counted down to −17 eV. A shell may have gaps between its marks, so its centre is a mean and needn't be a level. Weight in a distant band can pull a mark far out, and the centre too.", "Densities of states are of both spins, and are converged to about 5%, except beside narrow peaks and in dips. Those at the Fermi level are averaged over about 0.1 eV, so beside a steep edge they take in its tail.", "The rest of the states lies in shells that aren't named, such as most elements' outer s, or in no orbital, as between the atoms.", "These states are calculated without spin–orbit coupling, which would split Sb 5p and Se 4p."], "caution": "The crystal's structure or ground state is in some doubt; see the notes after the results.", "structure": {"cell": {"a": 4.7, "b": 4.025, "c": 9.297, "beta": 93.02}, "sites": [["Sb", "2e", 0.0107, 0.25, 0.2215], ["Sb", "2e", 0.2937, 0.25, 0.5139], ["Se", "2e", 0.6909, 0.25, 0.8805]], "relaxed_in": "r²SCAN+rVV10", "starting_structure": "a calculated one from the Alexandria database"}, "values": {"filled_shells": {"Sb 5s": {"electrons_per_atom": 1.8, "centre_eV": -9.27, "lower_mark_eV": -12.5, "upper_mark_eV": -3.6}, "Sb 5p": {"electrons_per_atom": 3.0, "centre_eV": -3.63, "lower_mark_eV": null, "upper_mark_eV": -1.3}, "Se 4p": {"electrons_per_atom": 4.4, "centre_eV": -3.17, "lower_mark_eV": -6.3, "upper_mark_eV": -1.2}}, "states_at_the_fermi_level_per_eV_per_atom": 0.041, "mean_states_per_eV_per_atom_in_ranges_from_the_fermi_level": {"−1.5 to 0 eV": 0.37, "−0.3 to 0 eV": 0.022, "0 to 0.3 eV": 0.14, "0 to 1.5 eV": 0.36}, "shares_at_the_fermi_level_percent": {"Sb 5p": 61, "Se 4p": 19, "Sb 5s": 14, "the rest": 6}, "states_at_the_fermi_level_per_eV_per_atom_of_its_element": {"Sb 5s": 0.009, "Sb 5p": 0.037, "Se 4p": 0.023}}, "ground_state": {"method": "r²SCAN+rVV10", "program": "our DFT code", "energy_above_hull_meV_per_atom": 75, "magnetic_order": "none"}, "notes_on_the_results": {"notes": ["Part of Sb 5p lies far down, among the s bands, which pull its lower mark down to −9.0 eV, so that isn't given as a value.", "Within 1.5 eV of the Fermi level the density of states, per eV and atom and averaged over about 0.1 eV, is highest (0.71) at the upper end of that range. Within 1.5 eV of the Fermi level it is lowest (0.019) at −0.10 eV.", "The remaining notes are on the crystal's structure and ground state.", "Another structure of this formula, one built by analogy with a form of Sb₂Te, in space group P-3m1, whose strongest bonds, judged by their lengths, form layers, lies 53 meV per atom below the crystal.", "The ground state's bands, in r²SCAN+rVV10, touch or overlap only slightly, and that functional can close a real gap."]}, "run_times": {"this_property": ["Our DFT code, r²SCAN+rVV10 single point with density of states (6 atoms, 168 k-points, 1,568-point k-mesh for the density of states): 27 s on 16 vCPUs (AMD EPYC)."]}}